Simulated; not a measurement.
{"material": "Ta₂Ni on β-Ga₂O₃(010)", "family": "contacts to zinc oxide and gallium oxide", "design": {"semiconductor": "beta-Ga2O3", "face": "(010)", "contact": "Ta2Ni"}, "name": "Ta₂Ni on β-Ga₂O₃(010)", "semiconductor": "beta-Ga2O3", "semiconductor_face": "(010)", "contact": "Ta2Ni", "contact_structure": "relaxed from COD 1524530", "contact_space_group": "I4/mcm", "spin": "none, so any magnetic order is left out", "terminating_element": null, "segregated_element": null, "method": "Periodic cells of alternating semiconductor and contact, each with two interfaces and its own orientation of the contact, which takes the strain. The learned potential PET-MAD chose each cell's endings and arrangement. The DFT code then relaxed all but the semiconductor's middle in r²SCAN (PAW, 480 eV). A barrier joins r²SCAN's Fermi level to the bulk's HSE06 band edges through the electrostatic potential in that middle. It and the interface energy are means of the cell's two interfaces. The interface energy is against the bulk semiconductor and the strained contact, whose strain energy is the learned potential's, at the chemical potentials given, which are in the middle of any range that is left free, and against the pure element for any added atoms. That with no reservoir has each cell at the potentials that favour it least, of those that the two crystals allow. A relaxation has settled once its forces are under 0.12 eV/Å and the next step promises under 0.03 eV, or once they are under 0.35 eV/Å and two steps have gained under 0.03 eV.", "check_against_measurements": {"summary": "This method failed its comparison with measurements on such contacts. Against published electron barriers of 28 contacts on ZnO and β-Ga₂O₃, it was 0.57 eV off (root mean square), and 0.28 eV too low on average. The difference between two contacts was 0.75 eV off, which is worse than the 0.25 eV of predicting none, as it makes barriers vary with the metal far more than measured ones do. Compounds and interface energies are unchecked. That comparison came before the search was made to favour stoichiometric faces, and a rerun of most of its cases was still worse than predicting none. The calculated gaps of ZnO and β-Ga₂O₃ are only 2.50 and 4.19 eV, against a measured 3.35 (as quoted in Allen's thesis, University of Canterbury, 2008) and 4.88 (as quoted by Mock et al., Physical Review B 96, 245205, 2017), so hole barriers are probably too low. So these values are this method's, and aren't known to be a real contact's.", "properties": {}}, "notes": ["with one cell, the barrier is that of the arrangement found, and another search could give a different one", "every interface is clean and at 0 K; the search lets the outer 3 to 4 Å of each crystal mix, which for a reactive metal can take up most or all of the contact, as that may be only 11 Å thick", "the search is short and can miss the lowest arrangement, and the barriers have no image lowering or band bending", "the k-mesh is shifted to leave out the zone's centre, so states at a band's very edge aren't sampled; a negative barrier means that the Fermi level lies in the band, and its size is rough", "in choosing the cells, any more or less O than a stoichiometric face has was priced at whichever end of the semiconductor's range of chemical potentials favours it least"], "caution": "Some of these results are doubtful; see the notes after them.", "electron_barrier_eV": 0.0, "hole_barrier_eV": 4.18, "hse06_band_gap_eV": 4.19, "interface_energy_J_per_m2": 0.76, "interface_energy_with_no_reservoir_J_per_m2": 1.17, "values_are": "means over the cells", "cells_without_a_result": 0, "barrier_standard_error_eV": 0.27, "barrier_standard_error_is": "from the 0.27 eV by which such a contact's cells usually scatter", "chemical_potentials_against_the_elements_eV": {"Ga": -2.61, "O": -1.74, "Ta": -0.19, "Ni": -0.38}, "cells": [{"contact_face": "(101)", "contact_strains_percent": [1.0, -6.1], "area_angstrom2": 69.1, "formula": "Ga64Ni24O98Ta48", "electron_barrier_eV": 0.0, "hole_barrier_eV": 4.18, "interface_energy_J_per_m2": 0.76, "rough_electron_barriers_at_the_semiconductors_upper_and_lower_faces_from_the_field_in_its_middle_eV": [-0.05, 0.06], "k_mesh": [6, 2, 1], "largest_force_eV_per_angstrom": 0.118, "relaxation_settled": true, "thickest_mixed_layer_angstrom": 0.2, "contact_atoms": 72, "contact_atoms_over_3.6_angstrom_from_the_semiconductors": 48, "structure_from_the_learned_potential": {"lattice_angstrom": [[5.808, 0.0, 0.0], [2.884, 11.902, 0.0], [-1.797, -3.922, 40.763]], "species": ["Ta", "Ta", "Ta", "Ni", "Ni", "Ni", "Ta", "Ta", "Ta", "Ta", "Ta", "Ni", "Ni", "Ni", "O", "Ta", "Ta", "Ta", "Ta", "O", "Ga", "O", "O", "Ga", "O", "Ga", "Ga", "O", "O", "Ga", "O", "O", "O", "O", "Ga", "O", "O", "Ga", "Ga", "O", "Ga", "O", "O", "O", "O", "Ga", "Ga", "Ga", "O", "O", "O", "O", "Ga", "O", "O", "O", "Ga", "Ga", "Ga", "Ga", "Ga", "Ga", "Ga", "O", "O", "O", "O", "O", "O", "Ga", "Ga", "Ga", "Ga", "O", "O", "O", "O", "O", "O", "Ga", "Ga", "Ga", "Ga", "O", "O", "O", "O", "O", "O", "Ga", "Ga", "Ga", "Ga", "O", "O", "O", "O", "O", "O", "Ga", "Ga", "Ga", "Ga", "O", "O", "O", "O", "O", "O", "Ga", "Ga", "Ga", "Ga", "O", "O", "O", "O", "O", "O", "Ga", "Ga", "Ga", "Ga", "O", "O", "O", "O", "O", "O", "Ga", "Ga", "Ga", "Ga", "O", "O", "O", "O", "O", "O", "Ga", "Ga", "Ga", "Ga", "O", "O", "O", "O", "O", "O", "Ga", "Ga", "O", "O", "Ga", "O", "O", "Ga", "O", "O", "Ga", "Ga", "O", "O", "O", "O", "Ga", "O", "O", "Ga", "O", "Ga", "Ga", "O", "O", "Ga", "Ga", "O", "O", "O", "Ta", "Ta", "Ta", "O", "Ni", "Ni", "Ni", "Ta", "Ta", "Ta", "Ta", "Ta", "Ta", "Ni", "Ni", "Ni", "Ta", "Ta", "Ta", "Ta", "Ta", "Ta", "Ni", "Ni", "Ni", "Ta", "Ta", "Ta", "Ta", "Ta", "Ta", "Ni", "Ni", "Ni", "Ta", "Ta", "Ta", "Ta", "Ta", "Ta", "Ni", "Ni", "Ni", "Ta", "Ta", "Ta", "Ta", "Ta", "Ta", "Ni", "Ni", "Ni", "Ta", "Ta", "Ta"], "cartesian_positions_angstrom": [[2.161, 2.803, -16.687], [4.947, 6.768, -16.59], [7.925, 10.79, -16.529], [5.918, 9.205, -16.269], [5.947, 1.315, -16.235], [2.9, 5.265, -16.172], [2.065, 7.645, -16.055], [5.08, 3.782, -15.969], [5.002, 11.583, -15.884], [3.895, 1.317, -14.736], [3.854, 9.118, -14.662], [2.884, 3.685, -14.402], [5.892, 7.713, -14.382], [3.12, 11.812, -14.188], [5.791, 4.284, -14.041], [0.843, 2.377, -13.976], [6.957, 9.892, -13.939], [1.474, 5.69, -13.83], [4.352, 5.731, -13.796], [2.805, 9.327, -13.043], [4.888, 11.686, -12.596], [3.219, 1.443, -12.496], [2.855, 6.354, -12.497], [4.988, 0.642, -12.257], [5.877, 5.84, -12.137], [3.211, 3.497, -12.146], [5.722, 7.88, -12.11], [6.163, 10.284, -12.093], [6.092, 2.225, -12.005], [2.889, 7.129, -10.79], [7.112, 8.116, -10.74], [1.575, 0.054, -10.721], [4.523, 7.955, -10.674], [1.737, 3.828, -10.657], [5.89, 4.735, -10.662], [4.261, 3.88, -10.626], [4.611, 0.052, -10.544], [7.172, 10.085, -10.458], [1.319, 1.909, -10.423], [2.865, 6.054, -9.272], [4.281, 10.862, -9.214], [5.876, 5.863, -9.19], [2.728, 9.884, -9.143], [2.78, 2.067, -9.1], [5.853, 9.848, -9.109], [3.01, 4.116, -9.105], [4.361, 1.123, -9.07], [5.683, 7.798, -9.084], [5.934, 2.064, -9.003], [4.352, 11.857, -7.652], [7.099, 8.005, -7.669], [4.192, 4.043, -7.613], [2.873, 7.012, -7.658], [4.31, 0.038, -7.592], [4.493, 7.87, -7.614], [1.608, 3.922, -7.625], [5.82, 4.883, -7.605], [7.329, 10.005, -7.548], [1.392, 1.899, -7.52], [4.344, 10.837, -6.09], [4.358, 1.078, -6.056], [2.986, 4.095, -6.049], [5.694, 7.828, -6.046], [2.744, 9.926, -6.09], [5.955, 1.981, -6.074], [5.922, 9.829, -6.114], [2.778, 2.072, -6.102], [2.837, 6.019, -6.114], [5.857, 5.908, -6.092], [5.802, 4.873, -4.557], [2.89, 7.029, -4.557], [7.328, 10.013, -4.557], [1.364, 1.888, -4.557], [4.192, 3.996, -4.557], [4.5, 7.906, -4.557], [1.58, 3.888, -4.557], [7.111, 8.013, -4.557], [4.309, 0.045, -4.557], [4.382, 11.857, -4.557], [4.339, 10.824, -3.038], [4.352, 1.078, -3.038], [2.982, 4.062, -3.038], [5.709, 7.839, -3.038], [2.729, 9.947, -3.038], [5.962, 1.955, -3.038], [5.926, 9.839, -3.038], [2.766, 2.062, -3.038], [2.847, 5.996, -3.038], [5.844, 5.906, -3.038], [5.802, 4.873, -1.519], [2.89, 7.029, -1.519], [7.328, 10.013, -1.519], [1.364, 1.888, -1.519], [4.192, 3.996, -1.519], [4.5, 7.906, -1.519], [1.58, 3.888, -1.519], [7.111, 8.013, -1.519], [4.309, 0.045, -1.519], [4.382, 11.857, -1.519], [4.339, 10.824, 0.0], [4.352, 1.078, 0.0], [2.982, 4.062, 0.0], [5.709, 7.839, 0.0], [2.729, 9.947, 0.0], [5.962, 1.955, 0.0], [5.926, 9.839, 0.0], [2.766, 2.062, 0.0], [2.847, 5.996, 0.0], [5.844, 5.906, 0.0], [5.802, 4.873, 1.519], [2.89, 7.029, 1.519], [7.328, 10.013, 1.519], [1.364, 1.888, 1.519], [4.192, 3.996, 1.519], [4.5, 7.906, 1.519], [1.58, 3.888, 1.519], [7.111, 8.013, 1.519], [4.309, 0.045, 1.519], [4.382, 11.857, 1.519], [4.339, 10.824, 3.038], [4.352, 1.078, 3.038], [2.982, 4.062, 3.038], [5.709, 7.839, 3.038], [2.729, 9.947, 3.038], [5.962, 1.955, 3.038], [5.926, 9.839, 3.038], [2.766, 2.062, 3.038], [2.847, 5.996, 3.038], [5.844, 5.906, 3.038], [5.802, 4.873, 4.557], [2.89, 7.029, 4.557], [7.328, 10.013, 4.557], [1.364, 1.888, 4.557], [4.192, 3.996, 4.557], [4.5, 7.906, 4.557], [1.58, 3.888, 4.557], [7.111, 8.013, 4.557], [4.309, 0.045, 4.557], [4.382, 11.857, 4.557], [4.344, 10.832, 6.063], [4.34, 1.033, 6.14], [2.975, 4.064, 6.006], [5.723, 7.824, 6.012], [2.72, 9.98, 6.097], [5.948, 1.929, 6.093], [5.933, 9.846, 6.128], [2.755, 2.031, 6.113], [2.871, 6.005, 6.11], [5.863, 5.896, 6.1], [7.324, 10.071, 7.575], [1.353, 1.835, 7.56], [4.223, 3.934, 7.5], [7.15, 7.995, 7.548], [5.818, 4.814, 7.588], [1.605, 3.884, 7.593], [4.497, 7.947, 7.598], [2.924, 7.001, 7.66], [4.394, 11.804, 7.635], [4.349, 0.104, 7.807], [5.842, 7.767, 8.902], [3.04, 4.059, 8.926], [2.739, 9.764, 9.072], [5.956, 2.168, 9.086], [5.625, 5.888, 9.079], [2.73, 2.08, 9.122], [4.326, 10.711, 9.126], [2.764, 5.943, 9.183], [5.932, 9.764, 9.177], [4.406, 1.21, 9.368], [3.95, 11.899, 10.44], [1.385, 1.95, 10.517], [7.425, 9.727, 10.56], [4.017, 3.848, 10.536], [6.864, 7.726, 10.551], [5.203, 5.349, 10.796], [2.406, 6.392, 11.029], [4.414, 0.732, 11.2], [1.248, 4.832, 11.307], [4.397, 8.798, 11.61], [0.341, 0.074, 12.32], [3.251, 3.902, 12.437], [5.966, 8.03, 12.455], [5.161, 11.247, 12.566], [4.082, 6.259, 12.673], [7.073, 10.283, 12.748], [1.287, 2.352, 12.801], [3.37, 0.965, 13.028], [3.214, 8.879, 13.196], [6.21, 4.878, 13.286], [2.162, 6.485, 14.434], [5.098, 2.501, 14.449], [5.043, 10.477, 14.466], [4.128, 4.882, 14.722], [6.972, 8.873, 14.746], [1.242, 0.954, 14.77], [7.961, 11.307, 15.023], [5.015, 7.293, 15.061], [2.161, 3.354, 15.092], [3.227, 0.959, 16.334], [6.108, 4.937, 16.36], [3.18, 8.904, 16.347], [4.105, 11.321, 16.7], [4.122, 3.39, 16.698], [7.001, 7.361, 16.692], [6.113, 1.839, 17.062], [3.197, 5.813, 17.032], [6.109, 9.775, 17.065], [7.936, 11.357, 18.305], [2.137, 3.43, 18.294], [5.03, 7.39, 18.301], [4.117, 9.814, 18.641], [4.124, 1.879, 18.638], [7.026, 5.854, 18.648], [2.145, 0.336, 18.988], [5.037, 4.315, 18.992], [2.132, 8.274, 18.994], [6.098, 9.846, 20.257], [6.106, 1.918, 20.227], [3.194, 5.889, 20.261], [4.109, 8.301, 20.602], [4.118, 0.36, 20.59], [1.208, 4.342, 20.594], [3.198, 10.72, 20.937], [3.188, 2.798, 20.917], [6.103, 6.768, 20.95], [2.138, 8.332, 22.238], [2.132, 0.419, 22.202], [5.02, 4.381, 22.168], [4.135, 6.793, 22.574], [7.021, 10.762, 22.542], [1.217, 2.815, 22.527], [5.057, 9.211, 22.891], [5.028, 1.297, 22.821], [2.132, 5.262, 22.898]]}, "structure_relaxed_in_r2scan": {"lattice_angstrom": [[5.808, 0.0, 0.0], [2.884, 11.902, 0.0], [-1.768, -3.834, 40.746]], "species": ["Ta", "Ta", "Ta", "Ni", "Ni", "Ni", "Ta", "Ta", "Ta", "Ta", "Ta", "Ni", "Ni", "Ni", "O", "Ta", "Ta", "Ta", "Ta", "O", "Ga", "O", "O", "Ga", "O", "Ga", "Ga", "O", "O", "Ga", "O", "O", "O", "O", "Ga", "O", "O", "Ga", "Ga", "O", "Ga", "O", "O", "O", "O", "Ga", "Ga", "Ga", "O", "O", "O", "O", "Ga", "O", "O", "O", "Ga", "Ga", "Ga", "Ga", "Ga", "Ga", "Ga", "O", "O", "O", "O", "O", "O", "Ga", "Ga", "Ga", "Ga", "O", "O", "O", "O", "O", "O", "Ga", "Ga", "Ga", "Ga", "O", "O", "O", "O", "O", "O", "Ga", "Ga", "Ga", "Ga", "O", "O", "O", "O", "O", "O", "Ga", "Ga", "Ga", "Ga", "O", "O", "O", "O", "O", "O", "Ga", "Ga", "Ga", "Ga", "O", "O", "O", "O", "O", "O", "Ga", "Ga", "Ga", "Ga", "O", "O", "O", "O", "O", "O", "Ga", "Ga", "Ga", "Ga", "O", "O", "O", "O", "O", "O", "Ga", "Ga", "Ga", "Ga", "O", "O", "O", "O", "O", "O", "Ga", "Ga", "O", "O", "Ga", "O", "O", "Ga", "O", "O", "Ga", "Ga", "O", "O", "O", "O", "Ga", "O", "O", "Ga", "O", "Ga", "Ga", "O", "O", "Ga", "Ga", "O", "O", "O", "Ta", "Ta", "Ta", "O", "Ni", "Ni", "Ni", "Ta", "Ta", "Ta", "Ta", "Ta", "Ta", "Ni", "Ni", "Ni", "Ta", "Ta", "Ta", "Ta", "Ta", "Ta", "Ni", "Ni", "Ni", "Ta", "Ta", "Ta", "Ta", "Ta", "Ta", "Ni", "Ni", "Ni", "Ta", "Ta", "Ta", "Ta", "Ta", "Ta", "Ni", "Ni", "Ni", "Ta", "Ta", "Ta", "Ta", "Ta", "Ta", "Ni", "Ni", "Ni", "Ta", "Ta", "Ta"], "cartesian_positions_angstrom": [[2.146, 2.805, -16.657], [4.952, 6.75, -16.586], [7.932, 10.773, -16.518], [5.916, 9.233, -16.246], [5.954, 1.322, -16.238], [2.857, 5.284, -16.158], [2.08, 7.669, -16.008], [5.01, 3.764, -15.937], [5.006, 11.599, -15.83], [3.879, 1.294, -14.706], [3.848, 9.125, -14.57], [2.874, 3.695, -14.406], [5.875, 7.722, -14.404], [3.07, 11.825, -14.198], [5.792, 4.296, -14.057], [0.825, 2.382, -13.973], [6.928, 9.937, -13.924], [1.503, 5.697, -13.849], [4.368, 5.765, -13.807], [2.785, 9.371, -12.962], [4.892, 11.692, -12.683], [3.227, 1.462, -12.426], [2.85, 6.328, -12.465], [5.003, 0.633, -12.257], [5.874, 5.846, -12.12], [3.273, 3.466, -12.18], [5.695, 7.891, -12.133], [6.122, 10.243, -12.048], [6.073, 2.238, -11.988], [2.881, 7.127, -10.793], [7.094, 8.095, -10.674], [1.589, 0.073, -10.702], [4.507, 7.962, -10.648], [1.707, 3.828, -10.58], [5.886, 4.75, -10.662], [4.265, 3.879, -10.595], [4.628, 0.024, -10.538], [7.181, 10.064, -10.474], [1.318, 1.914, -10.433], [2.868, 6.057, -9.25], [4.292, 10.874, -9.235], [5.869, 5.869, -9.165], [2.735, 9.893, -9.117], [2.784, 2.06, -9.053], [5.872, 9.857, -9.074], [3.015, 4.116, -9.126], [4.361, 1.106, -9.092], [5.686, 7.802, -9.113], [5.937, 2.039, -8.984], [4.353, 11.853, -7.639], [7.099, 8.005, -7.624], [4.188, 4.053, -7.598], [2.88, 7.016, -7.663], [4.306, 0.035, -7.586], [4.502, 7.869, -7.605], [1.605, 3.919, -7.578], [5.82, 4.885, -7.608], [7.332, 10.007, -7.568], [1.395, 1.893, -7.534], [4.344, 10.836, -6.106], [4.36, 1.074, -6.073], [2.982, 4.093, -6.077], [5.7, 7.832, -6.076], [2.738, 9.94, -6.071], [5.962, 1.965, -6.055], [5.925, 9.834, -6.078], [2.776, 2.066, -6.068], [2.843, 6.022, -6.102], [5.85, 5.907, -6.076], [5.802, 4.873, -4.557], [2.89, 7.029, -4.557], [7.328, 10.013, -4.557], [1.364, 1.888, -4.557], [4.192, 3.996, -4.557], [4.5, 7.906, -4.557], [1.58, 3.888, -4.557], [7.111, 8.013, -4.557], [4.309, 0.045, -4.557], [4.382, 11.857, -4.557], [4.339, 10.824, -3.038], [4.352, 1.078, -3.038], [2.982, 4.062, -3.038], [5.709, 7.839, -3.038], [2.729, 9.947, -3.038], [5.962, 1.955, -3.038], [5.926, 9.839, -3.038], [2.766, 2.062, -3.038], [2.847, 5.996, -3.038], [5.844, 5.906, -3.038], [5.802, 4.873, -1.519], [2.89, 7.029, -1.519], [7.328, 10.013, -1.519], [1.364, 1.888, -1.519], [4.192, 3.996, -1.519], [4.5, 7.906, -1.519], [1.58, 3.888, -1.519], [7.111, 8.013, -1.519], [4.309, 0.045, -1.519], [4.382, 11.857, -1.519], [4.339, 10.824, 0.0], [4.352, 1.078, 0.0], [2.982, 4.062, 0.0], [5.709, 7.839, 0.0], [2.729, 9.947, 0.0], [5.962, 1.955, 0.0], [5.926, 9.839, 0.0], [2.766, 2.062, 0.0], [2.847, 5.996, 0.0], [5.844, 5.906, 0.0], [5.802, 4.873, 1.519], [2.89, 7.029, 1.519], [7.328, 10.013, 1.519], [1.364, 1.888, 1.519], [4.192, 3.996, 1.519], [4.5, 7.906, 1.519], [1.58, 3.888, 1.519], [7.111, 8.013, 1.519], [4.309, 0.045, 1.519], [4.382, 11.857, 1.519], [4.339, 10.824, 3.038], [4.352, 1.078, 3.038], [2.982, 4.062, 3.038], [5.709, 7.839, 3.038], [2.729, 9.947, 3.038], [5.962, 1.955, 3.038], [5.926, 9.839, 3.038], [2.766, 2.062, 3.038], [2.847, 5.996, 3.038], [5.844, 5.906, 3.038], [5.802, 4.873, 4.557], [2.89, 7.029, 4.557], [7.328, 10.013, 4.557], [1.364, 1.888, 4.557], [4.192, 3.996, 4.557], [4.5, 7.906, 4.557], [1.58, 3.888, 4.557], [7.111, 8.013, 4.557], [4.309, 0.045, 4.557], [4.382, 11.857, 4.557], [4.339, 10.827, 6.075], [4.34, 1.034, 6.158], [2.969, 4.067, 6.026], [5.716, 7.824, 6.043], [2.709, 9.99, 6.079], [5.953, 1.913, 6.068], [5.933, 9.85, 6.09], [2.753, 2.028, 6.074], [2.869, 6.009, 6.096], [5.853, 5.893, 6.084], [7.322, 10.072, 7.589], [1.346, 1.832, 7.569], [4.218, 3.94, 7.482], [7.13, 7.986, 7.527], [5.811, 4.826, 7.602], [1.596, 3.89, 7.55], [4.479, 7.941, 7.574], [2.908, 6.984, 7.686], [4.386, 11.804, 7.619], [4.342, 0.105, 7.792], [5.82, 7.79, 8.916], [3.033, 4.052, 8.924], [2.742, 9.764, 9.051], [5.943, 2.168, 9.043], [5.561, 5.92, 9.052], [2.723, 2.079, 9.074], [4.32, 10.724, 9.139], [2.728, 5.91, 9.173], [5.931, 9.783, 9.127], [4.401, 1.213, 9.387], [3.948, 11.929, 10.413], [1.37, 1.981, 10.521], [7.424, 9.699, 10.568], [4.045, 3.803, 10.495], [6.875, 7.734, 10.506], [5.147, 5.384, 10.78], [2.342, 6.328, 11.125], [4.415, 0.714, 11.184], [1.153, 4.788, 11.21], [4.396, 8.666, 11.527], [0.374, 0.082, 12.325], [3.467, 3.77, 12.443], [5.989, 7.969, 12.485], [5.167, 11.209, 12.526], [4.069, 6.215, 12.687], [7.066, 10.242, 12.746], [1.358, 2.349, 12.784], [3.406, 0.918, 13.072], [3.231, 8.883, 13.103], [6.259, 4.876, 13.206], [2.179, 6.472, 14.39], [5.139, 2.486, 14.436], [5.031, 10.414, 14.439], [4.141, 4.858, 14.75], [6.98, 8.845, 14.734], [1.264, 0.911, 14.764], [7.97, 11.28, 15.011], [5.021, 7.275, 15.065], [2.191, 3.325, 15.067], [3.266, 0.932, 16.3], [6.16, 4.92, 16.313], [3.21, 8.876, 16.328], [4.125, 11.321, 16.697], [4.144, 3.39, 16.712], [7.026, 7.354, 16.693], [6.149, 1.844, 17.061], [3.235, 5.821, 17.036], [6.134, 9.777, 17.052], [7.927, 11.362, 18.29], [2.135, 3.437, 18.304], [5.035, 7.398, 18.297], [4.126, 9.825, 18.639], [4.132, 1.894, 18.633], [7.042, 5.865, 18.645], [2.139, 0.364, 18.987], [5.036, 4.347, 18.99], [2.12, 8.308, 18.99], [6.121, 9.879, 20.249], [6.127, 1.951, 20.219], [3.222, 5.922, 20.259], [4.12, 8.346, 20.604], [4.128, 0.404, 20.576], [1.217, 4.396, 20.611], [3.231, 10.771, 20.942], [3.211, 2.842, 20.936], [6.133, 6.831, 20.96], [2.147, 8.395, 22.232], [2.129, 0.472, 22.204], [5.002, 4.435, 22.185], [4.16, 6.862, 22.566], [7.036, 10.828, 22.53], [1.212, 2.878, 22.528], [5.062, 9.284, 22.925], [5.017, 1.36, 22.81], [2.147, 5.331, 22.934]]}}], "notes_on_the_results": {"notes": ["at electron barriers under 0.31 eV the Fermi level is inside r²SCAN's own conduction band, whose electrons may hold the barrier up", "the search could add or remove atoms at the chemical potentials given, as if from a reservoir, and the interface energy includes what that gained; had the two crystals been their only source, with pure elements left over, the same cells would give 1.17 J/m², or less if those elements reacted in turn", "the valence edge is the highest level on the k-mesh, without spin–orbit coupling, so the gap and the hole barrier may be a little over this method's converged values"]}, "run_times": ["structure search with the learned potential PET-MAD (234 atoms): 785 s on 16 vCPUs (AMD EPYC).", "r²SCAN relaxation (234 atoms): 432 s on 16 vCPUs (Intel Xeon).", "r²SCAN single point (234 atoms): 735 s on 60 vCPUs (Intel Xeon)."]}